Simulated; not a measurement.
{"formula": "CdZn4S5", "space_group": "P3m1", "property": "Seebeck coefficient against doping and temperature", "of": {"carriers": "holes"}, "method": {"name": "Boltzmann equation at a constant relaxation time, on r²SCAN's bands with spin–orbit coupling", "program": "The DFT code and BoltzTraP2 26.3.1", "known_error": "In our only tests with gaps over 1 eV in r²SCAN, on three oxides and TiCoSb, whose gaps reach 2.2 eV, it fell short of all 14 measured coefficients, typically by a third. Our checks add no k-points between the lines that a note describes, so a value can occasionally be off by several times what they show, above all where many bands cross near an edge, as in a supercell."}, "notes": ["Each mass is that of one parabolic band with as many holes and the same conductivity or Seebeck coefficient.", "While one sign of carrier conducts, the coefficient depends on how the relaxation time changes with energy, and not on its length. The second set of values has scattering in proportion to the density of states, which in doped crystals missed measurements by more, nearly always falling short, and sometimes had the wrong sign.", "Doping only moves the Fermi level in the static crystal's bands, which is crude at 10²¹ per cm³. Phonon drag and polarons are left out, and whether the crystal can be so doped or so heated isn't calculated.", "The remaining notes are on the crystal's structure and ground state.", "The gap in r²SCAN is typically 20 to 30% too narrow, by our tests."], "caution": "Some of these results are doubtful; see the notes after them.", "values": {"net_doping_per_cm3": [1e+18, 1e+19, 1e+20, 1e+21], "seebeck_coefficient_microvolt_per_K": {"300 K": [512, 318, 136, 34], "600 K": [589, 391, 196, 69], "900 K": [638, 440, 245, 105]}, "seebeck_coefficient_with_scattering_by_density_of_states_microvolt_per_K": {"300 K": [473, 281, 125, 9], "600 K": [561, 364, 171, 12], "900 K": [596, 398, 200, 31]}, "seebeck_coefficient_by_axis_microvolt_per_K": {"a": {"300 K": [512, 318, 136, 34], "600 K": [589, 391, 196, 68], "900 K": [638, 439, 244, 104]}, "c": {"300 K": [null, null, null, null], "600 K": [null, null, null, null], "900 K": [null, null, null, null]}}, "conductivity_over_relaxation_time_1e18_per_ohm_m_s": {"300 K": [0.018, 0.18, 1.8, 16], "600 K": [0.018, 0.18, 1.8, 16], "900 K": [0.018, 0.18, 1.8, 16]}, "conductivity_over_relaxation_time_by_axis_1e18_per_ohm_m_s": {"a": {"300 K": [0.027, 0.27, 2.8, 24], "600 K": [0.027, 0.27, 2.8, 24], "900 K": [0.027, 0.27, 2.7, 23]}, "c": {"300 K": [null, null, null, null], "600 K": [null, null, null, null], "900 K": [null, null, null, null]}}, "undoped_seebeck_coefficient_microvolt_per_K": {"900 K": -694}, "undoped_seebeck_coefficient_with_scattering_by_density_of_states_microvolt_per_K": {"900 K": -1079}, "undoped_seebeck_coefficient_by_axis_microvolt_per_K": {"a": {"900 K": -662}, "c": {"900 K": -1093}}, "undoped_conductivity_over_relaxation_time_1e18_per_ohm_m_s": {"900 K": 1.8e-05}, "undoped_conductivity_over_relaxation_time_by_axis_1e18_per_ohm_m_s": {"a": {"900 K": 2.4e-05}, "c": {"900 K": 3.9e-06}}, "undoped_carriers_of_each_sign_per_cm3": {"900 K": 180000000000000.0}, "fermi_level_below_the_valence_band_top_eV": {"300 K": [-0.09, -0.03, 0.05, 0.34], "600 K": [-0.23, -0.11, 0.03, 0.32], "900 K": [-0.39, -0.21, -0.02, 0.3]}, "conductivity_mass_in_electron_masses": {"300 K": [1.5, 1.6, 1.5, 1.8], "600 K": [1.5, 1.5, 1.5, 1.8], "900 K": [1.6, 1.6, 1.6, 1.8]}, "seebeck_mass_in_electron_masses": {"300 K": [1.2, 1.2, 1.1, 1.1], "600 K": [1.1, 1.0, 1.0, 1.2], "900 K": [1.0, 1.0, 1.0, 1.3]}, "highest_power_factor_over_relaxation_time_1e10_W_per_m_K2_s": {"300 K": 3.4, "600 K": 7.5, "900 K": 17}, "doping_at_that_power_factor_per_cm3": {"300 K": 9e+19, "600 K": 1e+21, "900 K": 1e+21}, "seebeck_coefficient_at_that_power_factor_microvolt_per_K": {"300 K": 148, "600 K": 69, "900 K": 105}, "with_a_coefficient_of_at_least_100_microvolt_per_K": {"highest_power_factor_over_relaxation_time_1e10_W_per_m_K2_s": {"600 K": 7.3}, "doping_at_that_power_factor_per_cm3": {"600 K": 2e+20}, "seebeck_coefficient_at_that_power_factor_microvolt_per_K": {"600 K": 159}}, "gap_of_these_bands_eV": 1.95}, "structure": {"cell": {"a": 3.864, "c": 31.972}, "sites": [["Cd", "1a", 0, 0, 0], ["Cd", "1a", 0, 0, 0.2094], ["Zn", "1a", 0, 0, 0.4092], ["Zn", "1a", 0, 0, 0.6029], ["Zn", "1a", 0, 0, 0.7966], ["Zn", "1b", "1/3", "2/3", 0.1027], ["Zn", "1b", "1/3", "2/3", 0.3123], ["Zn", "1b", "1/3", "2/3", 0.506], ["Zn", "1b", "1/3", "2/3", 0.6998], ["Zn", "1b", "1/3", "2/3", 0.8932], ["S", "1a", 0, 0, 0.0791], ["S", "1a", 0, 0, 0.2885], ["S", "1a", 0, 0, 0.4822], ["S", "1a", 0, 0, 0.676], ["S", "1a", 0, 0, 0.8697], ["S", "1b", "1/3", "2/3", 0.1754], ["S", "1b", "1/3", "2/3", 0.3854], ["S", "1b", "1/3", "2/3", 0.5791], ["S", "1b", "1/3", "2/3", 0.7728], ["S", "1b", "1/3", "2/3", 0.9659]], "relaxed_in": "r²SCAN", "starting_structure": "a calculated one from the Materials Project"}, "ground_state": {"method": "r²SCAN", "program": "dft", "energy_above_hull_meV_per_atom": 23, "magnetic_order": "none"}, "notes_on_the_results": {"notes": ["The bands have a gap of 1.95 eV, against a gap of 1.97 eV without spin–orbit coupling.", "The sums count the calculated bands' states within 1.2 eV of the band edges, with BoltzTraP2's limit on the Fermi function's argument (fd._FD_XMAX) set to 60. For the second set, our script finds the mean squared velocity at each energy in bins of 0.005 meV, on up to eight randomly shifted k-meshes.", "BoltzTraP2 interpolated the bands from 239 k-points that symmetry leaves distinct, and misses further points near the edges by about 1 meV. The crystal's lattice planes lie up to 32.0 Å apart, so each k-point near a band edge was put on a line of 16 across the zone, at right angles to those planes. As a check, the sums were repeated with lines of half as many, and with a Fourier series that is smoother from one line to the next, each time with other random shifts. That changes the given tables of Seebeck coefficients and conductivities by 4% or less, with a coefficient's size taken as at least 86 μV/K and at most 500. Any that it changes by over 5%, or doesn't give, is null, as is an axis's coefficient wherever its conductivity is. So is any mass or power factor that rests on one, or itself changes by over 10%, or whose best doping isn't settled.", "The undoped values hang on the gap, and the coefficient above all on the assumption that electrons and holes have the same relaxation time. At 900 K they hold only for a perfect crystal, since a real one's defects can outnumber so few carriers. At 300 and 600 K so few carriers cross the gap that they aren't given.", "The values without an axis are for grains of all orientations side by side. It can conduct under 5% as well along c as it does at best, so the coefficient there is of little use.", "The highest power factor is sought among the dopings of 10¹⁷ to 10²¹ per cm³ that give the coefficient the carriers' own sign, and leave the Fermi level within 0.5 eV of the gap. At 600 and 900 K it is still rising at one of those limits. At 600 K its coefficient is under 100 μV/K in size, so the carriers' own conduction of heat would leave a poor thermoelectric."]}, "run_times": {"this_property": ["r²SCAN+SOC single point with band energies, 3 runs (20 atoms, 36 k-points): from 29 s (bands at 19 k-points) to 41 s (bands at 34 k-points) on 16 vCPUs (AMD EPYC), summing to 1.7 min.", "r²SCAN+SOC single point with band energies (20 atoms, 36 k-points, bands at 203 k-points): 6.9 min on 16 vCPUs (Intel Xeon).", "BoltzTraP2, band interpolation and Boltzmann transport, 3 runs (20 atoms, 44 bands): from 50 s (127 irreducible k-points) to 3.5 min (239 irreducible k-points) on 4 vCPUs (Intel Xeon), summing to 7.8 min.", "Together these used 2.8 vCPU-hours."]}}